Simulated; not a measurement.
{"formula": "CuAlTe2", "space_group": "I-42d", "property": "point defect", "of": {"defect": "V on Cu's site"}, "method": {"name": "r²SCAN+rVV10 supercell at one k-point, searched from several starting structures in PBEsol, corrected for its size, and set against HSE06's band edges", "program": "VASP 6.6.1, with our DFT code for the band edges and the permittivity, and pydefect 0.10.1 for the correction", "known_error": "Twenty-nine levels of Ti to Cu, nearly all in tetrahedral semiconductors, were 0.2 eV from measured ones on average, but both in gaps of over 3.5 eV were 0.8 too high; formation energies were 0.5 eV off for Schottky and Frenkel pairs, nearly all in halides, and a like calculation of neutral oxygen vacancies was 0.8 eV off."}, "notes": ["Charges from +4 to −4 were calculated, in a supercell of 48 atoms whose images lie 11.2 Å apart. There, at one mean-value k-point, away from Γ, VASP relaxed 43 defect structures with PBEsol, and then, with r²SCAN+rVV10, the best at each charge that the defect held. A relaxation stops, often at its first step in the second functional, once it is predicted to gain under 4 meV more in the first or 8 meV in the second, and that gain is counted. One that runs out of steps may have up to 50 meV left. The size correction (after Kumagai and Oba) uses a static permittivity of 9.9 to 10.3 by axis.", "The remaining notes are on the crystal's structure and ground state.", "r²SCAN+rVV10 puts Cu's and Ag's filled d levels too high, so such a compound's gap is typically 0.6 to 1.1 eV too narrow, and can close.", "With spin–orbit coupling a gap in r²SCAN+rVV10 is usually too narrow, so it needn't be nearer the real one than the gap without."], "caution": "Some of these results are doubtful; see the notes after them.", "values": {"host_band_gap_eV": 2.26, "stable_charges": [2, 1, 0, -1], "transition_levels": [{"charges": "+2/+1", "above_valence_band_eV": 0.11, "below_conduction_band_eV": 2.15}, {"charges": "+1/0", "above_valence_band_eV": 1.23, "below_conduction_band_eV": 1.03}, {"charges": "0/-1", "above_valence_band_eV": 1.97, "below_conduction_band_eV": 0.3}], "formation_energy_with_fermi_level_at_valence_band_top_eV": {"+2": 0.66, "+1": 0.76, "0": 2.0, "-1": 3.96, "-2": 6.83, "-3": 8.59, "-4": 11.16}, "formation_energy_with_fermi_level_in_mid_gap_eV": 1.89, "growth_for_these_energies": {"favours_the_defect": "most", "chemical_potentials_from_elements_at_0_K_eV": {"V": -0.82, "Cu": -0.05}, "in_equilibrium_with": ["solid CuAl₅Te₈ (structure by analogy)", "solid Cu₃Al from the Materials Project", "solid VTe from the Materials Project"]}, "unpaired_electrons": {"+2": 2, "+1": 3, "0": 4, "-1": 5}, "capture_of_a_carrier": {"charge_before": 0, "captures": "hole", "zero_phonon_line_eV": 1.23, "relaxation_energy_eV": 0.12, "mean_phonon_energy_meV": null, "huang_rhys_factor": null, "classical_barrier_to_nonradiative_capture_eV": null, "emission_peak_if_radiative_eV": 1.12, "emission_width_at_300_K_eV": 0.18}}, "structure": {"cell": {"a": 6.014, "c": 11.955}, "sites": [["Cu", "4a", 0, 0, 0], ["Al", "4b", 0, 0, 0.5], ["Te", "8d", 0.2408, 0.25, 0.125]], "relaxed_in": "r²SCAN+rVV10", "starting_structure": "a calculated one from the Materials Project"}, "ground_state": {"method": "r²SCAN+rVV10", "program": "our DFT code", "energy_above_hull_meV_per_atom": 0, "magnetic_order": "none"}, "notes_on_the_results": {"notes": ["Aligned by the mean electrostatic potential, HSE06's valence-band top lies 0.48 eV below r²SCAN+rVV10's, and its conduction-band bottom 0.07 eV above r²SCAN+rVV10's, whose gap is 1.71 eV with the supercell's settings. These values leave out spin–orbit coupling, which narrows the ground state's gap by 0.16 eV. Unless it is said below, a deep level stays put while those edges move, so its depth changes by that edge's shift.", "At a charge of +2, with two unpaired electrons and 80% of the atoms' spin on one V, it has 4 Te at 2.67 Å, where Cu had 4 Te at 2.57 Å. At a charge of +1, with three unpaired electrons and 92% of the atoms' spin on one V, it has 4 Te at 2.70 to 2.73 Å, where Cu had 4 Te at 2.57 Å. At a charge of 0, with four unpaired electrons and 91% of the atoms' spin on one V, it has 4 Te at 2.68 to 2.73 Å, where Cu had 4 Te at 2.57 Å. At a charge of −1, with five unpaired electrons and 85% of the atoms' spin on one V, it has 4 Te at 2.66 Å, where Cu had 4 Te at 2.57 Å.", "At a charge of 0 the defect can capture a hole from the valence-band top, which frees 1.23 eV. The atoms then move, by 3.0 amu^½ Å in mass-weighted distance, and give 0.12 eV to phonons, so the emission peaks at 1.12 eV. Of that relaxation, 0.04 eV is the correction for the cell's size, mostly for the ions' polarisation beyond it. The motion and its forces are only those within the cell. They relax too little within the cell for the phonons' energy to be told from noise, but by a classical estimate the band is 0.18 eV wide at half its height at 300 K. As it came, that energy is 26 meV, for a Huang–Rhys factor of 4.5, which is only for information. The two states' parabolas cross 2.7 eV up, which is the classical barrier to capture without light. Any error in HSE06's gap passes into these energies. This isn't the light of a transition within V's own d or f shells, which wasn't calculated. With so little relaxation the barrier can't be told from noise either. In our tests in GaN, this method's emission peaks were 0.15 to 0.9 eV too low.", "Where V has a partly filled d or f shell, its levels are less sure, since r²SCAN misplaces such a shell. That near the valence-band top, and at so high a charge, (+2/+1) may not lie in the gap at all, given the error of the correction for the cell's size.", "Where this defect's charge is −3 or −4, an atom has left its site, or a carrier lies some way off, so the defect has no clear centre. The size correction's point charge is then put at whichever of several places, among the defect's parts, makes the correction largest. One point charge describes so extended a defect only roughly, so those energies and their levels are less sure.", "These numbers aren't settled, and are only for information. With the Fermi level at the valence-band top, the formation energy came out at 3.75 eV at a charge of +4.", "At a charge of −2 and −3, where it isn't stable, the last carriers may be the band's own, which only so small a cell holds near the defect. The size correction reaches 2.4 eV, so the energy at a charge of −4 is less sure. The level (+2/+1) lies inside r²SCAN's own valence band, and would leave the gap if it moved with that edge to HSE06's. Only the nearest neighbours are listed, so longer bonds may be left out."]}, "run_times": {"this_property": ["Our DFT code, r²SCAN single point, 2 runs (8 atoms): 8 s (75 k-points) and 12 s (200 k-points) on 4 vCPUs (AMD EPYC).", "Our DFT code, r²SCAN single point with band energies, 3 runs (8 atoms): from 6 s (5×5×5 k-mesh, bands at 4 k-points) to 10 s (75 k-points, bands at 49 k-points) on 4 vCPUs (AMD EPYC), summing to 23 s.", "Our DFT code, HSE06 single point with band energies (8 atoms, 75 k-points, bands at 4 k-points): 73 s on 16 vCPUs (AMD EPYC).", "Our DFT code, r²SCAN DFPT Γ-point phonons, permittivity and Born charges with their ground state (8 atoms, 75 k-points, 7×7×7 k-mesh for the density and further k-points of its own for the field's response): 46 s on 16 vCPUs (AMD EPYC).", "pydefect, finite-size charge corrections, 51 runs: 2 to 4 s each on 4 vCPUs, summing to 1.9 min.", "Its runs, timed or not, include those on the perfect crystal, and any on an element, but not those behind its hull of competing phases."]}}